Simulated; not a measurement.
{"formula": "Na3LiPa2Se6", "space_group": "C2/m", "property": "band gap", "method": {"name": "HSE06, without phonons or spin–orbit coupling", "program": "dft", "known_error": "We have no test on such magnets, and in our tests on four magnetic dioxides of actinides HSE06 missed the measured gap by 0.3 eV on average."}, "notes": ["Spin–orbit coupling, which is left out, splits a partly filled f shell, and may change this gap markedly.", "Coordinates of k are in the reciprocal axes of the conventional cell.", "The remaining notes are on the crystal's structure and ground state.", "Few compounds of Pa have been made, so a missing competing phase is likelier than usual.", "A partly filled 5f shell has several states in r²SCAN, and a calculation can end in one that is up to 0.1 eV per atom above the lowest, with another gap and another ranking of the magnetic orders.", "r²SCAN puts the filled 5f levels of protactinium too high and the empty ones too low, so the real gap may be much wider than r²SCAN's.", "r²SCAN+rVV10 can choose the wrong magnetic order, or give one to a crystal that really has none."], "caution": "The crystal's structure or ground state is in some doubt; see the notes after the results.", "values": {"band_gap_eV": 2.25, "gap_type": "direct", "valence_top_at": "zone-boundary point k = (0, 1, 0)", "conduction_bottom_at": "zone-boundary point k = (0, 1, 0)", "least_direct_gap_eV": 2.25, "band_gap_with_spin_orbit_eV": null}, "structure": {"cell": {"a": 7.202, "b": 12.466, "c": 7.231, "beta": 109.38}, "sites": [["Na", "2a", 0, 0, 0], ["Na", "4g", 0, 0.3364, 0], ["Li", "2d", 0, 0.5, 0.5], ["Pa", "4h", 0, 0.167, 0.5], ["Se", "4i", 0.2386, 0, 0.7341], ["Se", "8j", 0.2475, 0.3305, 0.7332]], "relaxed_in": "r²SCAN+rVV10", "starting_structure": "a calculated one from the Alexandria database"}, "ground_state": {"method": "r²SCAN+rVV10", "program": "dft", "energy_above_hull_meV_per_atom": 3, "band_gap_eV": 0.85, "band_gap_with_spin_orbit_eV": 0.66, "magnetic_order": "antiferromagnetic"}, "notes_on_the_results": {"notes": ["HSE06 with spin–orbit coupling isn't set up here for magnets. The change that the coupling makes in r²SCAN+rVV10 would leave a gap of 2.06 eV, but what it does to this partly filled shell there needn't hold in HSE06.", "The remaining notes are on the crystal's structure and ground state.", "The ground state's moments on protactinium are the spins alone, without the orbital moments that spin–orbit coupling brings. The real moments on protactinium, and their order, may be quite different, or they may vanish."]}, "run_times": {"this_property": ["HSE06 single point with band energies, 2 runs (12 atoms, 3×3×3 k-mesh, bands at 7 k-points, spin-polarised): 5.4 to 12 min each on 16 vCPUs.", "PBEsol+U single point, 2 runs (12 atoms, 8 k-points, spin-polarised): 32 s to 2.0 min each on 4 vCPUs (Intel Xeon).", "PBEsol+U search for the lowest filling of the orbitals (12 atoms, 8 k-points, spin-polarised, light settings): 4.6 min on 4 vCPUs (Intel Xeon).", "Together these used 5.2 vCPU-hours."]}}